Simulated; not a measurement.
{"material": "amorphous SiO₂/largely crystalline HfO₂ with an oxide layer of 75% B and 25% Ti", "family": "dipole layers between amorphous silica and largely crystalline hafnia", "design": {"dopant": "B", "codopant": "Ti", "share": 25}, "added_cations_1e14_per_cm2": {"B": 5.44, "Ti": 1.81}, "method": "Learned potentials made this structure. NEP89 quenched the two films, and PET-MAD relaxed them, and then, with every mass set to 25 u, melted the middle of the stack at 5000 K, held it at 3200 K for 4.5 ps, cooled it to 1400 K in 9 ps and then to 100 K, and relaxed it. r²SCAN at 500 eV (PAW, Γ point, dipole correction) then relaxed it for up to 12 steps, towards 0.12 eV/Å. Atoms tagged 0 stayed where the potentials put them, and those tagged 2 moved as one body. The undoped stacks' and crystalline oxides' values were calculated beforehand in the DFT code, with the same PAW files. A threshold shift is the vacuum step of a blank, which is the same stack with a layer of HfO₂, less this stack's.", "check_against_measurements": "This method missed its check: for six elements, differences between mean shifts were 0.32 V off, where 0.25 was allowed and predicting no change gives 0.44. That supports a large change's direction, and not its size. The other quantities are unchecked. No measured shift was compared for B. Measured with Ti alone, in other stacks: about +0.25 V for 1 nm of its oxide (Maeng et al., Applied Physics Letters 96, 082905, 2010).", "limits": "There is no silicon channel, gate metal or fixed charge, and the layer was put at the interface by hand. The potentials have no explicit long-range electrostatics. PET-MAD's energies favour large dipoles more than r²SCAN's do, so it probably exaggerates differences between layers. The slab's free faces can set its gap. The melt's height is fixed by an assumed volume for each oxide, which the added thickness mostly repeats.", "note": "This is one small glass. Its step scatters from glass to glass by 0.6 to 1.2 V, depending on the layer, so only the mean of many is a prediction. A state's shares are as the DFT code divides it among the atoms, and another division would give other shares.", "zero_of_the_shifts": "The blank only adds HfO₂ to HfO₂, which should shift nothing, yet its vacuum step lies 0.26 ± 0.05 V from that of the stack with no layer, for an unknown cause. So the zero of these shifts is unsure by about that much, and those from the blank were mostly more negative than the measured ones. This layer's mean shift is negative from the blank and positive from the stack with no layer, so the calculation doesn't show which way it moves a threshold.", "threshold_shift_of_all_cells_V": {"mean": -0.088, "standard_error": 0.072, "cells": 128, "mean_from_the_stack_with_no_layer": 0.177}, "r2SCAN": {"vacuum_step_hafnia_less_silica_eV": -1.277, "slab_gap_eV": 3.095, "highest_filled_state_shares": {"Si": 0.0, "O": 0.94, "Hf": 0.05, "Ti": 0.0, "B": 0.0}, "lowest_empty_state_shares": {"Si": 0.0, "O": 0.18, "Hf": 0.04, "Ti": 0.77, "B": 0.01}, "threshold_shift_V": 0.116, "largest_force_left_eV_per_angstrom": 0.075, "dopants": {"B": {"effective_coordination_number": 2.94, "oxygen_bond_angstrom": 1.369, "share_of_its_oxygens_on_Si": 0.31, "share_of_its_oxygens_on_Hf": 0.5}, "Ti": {"effective_coordination_number": 4.02, "oxygen_bond_angstrom": 1.842, "share_of_its_oxygens_on_Si": 0.12, "share_of_its_oxygens_on_Hf": 0.75}}, "Si_O_Si_bridges": 45, "oxygens_on_one_Si": 6, "O_O_bonds": 0}, "structure_from_the_learned_potentials": {"cell_angstrom": [10.5, 10.5, 29.0], "elements": "Si Si O O Si O Si O Si Si O O O O O O Si O O Si O O Si O O O O O Si O O O O Si O O Si Si O O Si O Si Si O O Si Si O O O O O O Si O O O O O O O Si O O Si O Si Si O O Si O O O O O O Hf O Hf O O O Hf O O O O O O O Hf O O Hf O O O Hf O Hf Hf Hf Hf O Hf O Hf Hf O Hf O O O O O Hf O O Hf Hf O O Hf Hf O O O O O O O O O Hf Hf O O O Hf O Hf Hf Ti B O O B O B O O O O Ti B O B O B O O O O", "tags": "010100001110000111011110010011111110011000011100010101100011100111101110222111122111211111221222111121221221211221212112212121111211122211211112111111111111111111111", "positions_angstrom": [[4.026, 0.804, 6.138], [8.643, 6.488, 11.582], [7.85, 9.579, 5.292], [8.099, 6.298, 10.04], [6.425, 9.243, 6.05], [7.815, 1.216, 8.506], [9.622, 6.257, 5.967], [5.628, 2.714, 8.785], [4.917, 7.886, 10.975], [2.659, 2.702, 10.544], [2.119, 5.834, 12.018], [0.784, 2.546, 5.447], [5.471, 4.987, 5.498], [0.204, 5.222, 5.267], [9.85, 6.064, 7.586], [6.012, 7.719, 9.78], [6.7, 1.803, 9.511], [2.101, 9.996, 9.636], [6.724, 6.075, 7.559], [6.7, 6.355, 9.194], [10.253, 4.244, 9.559], [3.63, 3.929, 10.162], [10.428, 3.995, 11.16], [9.876, 7.841, 5.62], [8.093, 5.905, 5.458], [4.49, 9.405, 11.336], [2.8, 4.302, 5.386], [1.184, 4.244, 7.46], [6.162, 6.298, 13.451], [5.858, 0.601, 10.166], [1.476, 6.18, 9.338], [2.105, 2.037, 9.184], [9.58, 2.857, 11.974], [4.788, 4.072, 9.057], [5.786, 5.136, 9.715], [3.598, 0.368, 7.672], [8.024, 10.09, 8.416], [2.139, 6.764, 10.697], [5.362, 7.227, 12.391], [4.524, 2.376, 5.982], [1.084, 0.961, 5.75], [5.212, 10.276, 5.666], [9.383, 9.387, 5.862], [8.975, 9.614, 11.271], [9.918, 5.467, 11.74], [3.606, 1.571, 11.248], [1.238, 4.073, 5.848], [2.177, 0.593, 8.46], [4.113, 4.438, 7.639], [5.526, 0.856, 12.808], [6.049, 7.687, 5.651], [3.646, 7.136, 10.333], [2.629, 0.649, 5.27], [8.25, 9.437, 9.844], [8.203, 2.019, 11.985], [6.734, 9.429, 7.652], [9.28, 9.691, 7.467], [1.032, 0.646, 7.338], [7.464, 2.603, 10.661], [1.426, 3.34, 11.378], [8.943, 8.091, 11.881], [10.432, 10.447, 5.169], [4.257, 4.004, 6.082], [8.286, 0.388, 12.021], [7.602, 6.007, 12.744], [1.46, 9.653, 11.094], [10.456, 10.208, 11.076], [0.467, 5.274, 8.48], [4.822, 0.485, 11.399], [6.34, 6.96, 14.943], [2.197, 10.21, 12.428], [6.55, 6.152, 5.965], [5.565, 9.783, 23.019], [8.031, 8.364, 21.677], [3.015, 9.907, 23.132], [6.834, 10.204, 19.369], [1.494, 2.836, 19.423], [1.939, 8.658, 17.791], [0.022, 4.757, 15.586], [0.038, 9.935, 23.175], [9.867, 1.36, 22.822], [7.058, 8.116, 17.018], [0.336, 8.134, 21.214], [5.324, 10.022, 17.108], [9.634, 4.698, 22.69], [1.025, 2.904, 15.309], [3.762, 4.058, 15.329], [6.922, 6.846, 19.45], [1.35, 1.189, 17.332], [0.336, 4.736, 21.073], [3.126, 6.564, 23.06], [8.055, 4.512, 21.506], [5.463, 1.321, 18.918], [0.63, 3.023, 22.969], [8.5, 6.39, 23.15], [6.786, 9.968, 21.449], [9.405, 2.779, 19.074], [10.094, 8.107, 18.33], [5.399, 5.194, 20.963], [0.361, 4.494, 19.066], [5.595, 1.308, 21.214], [5.57, 8.625, 18.79], [4.27, 8.247, 22.571], [1.96, 3.019, 21.443], [7.479, 10.493, 16.541], [2.783, 8.274, 21.156], [1.671, 9.97, 21.526], [6.16, 3.262, 19.236], [4.322, 1.06, 22.823], [0.161, 1.202, 18.962], [9.368, 6.253, 16.174], [9.692, 8.039, 22.727], [0.44, 6.45, 23.031], [5.442, 8.423, 20.868], [2.86, 4.812, 21.216], [0.272, 1.184, 21.105], [5.848, 1.751, 23.831], [5.48, 5.198, 18.877], [1.567, 6.197, 19.285], [8.717, 2.97, 23.531], [6.996, 6.339, 21.633], [7.879, 3.436, 17.866], [8.106, 0.88, 22.101], [3.696, 4.636, 18.0], [4.389, 4.948, 22.725], [3.24, 10.31, 17.244], [3.078, 1.074, 15.44], [4.354, 7.023, 18.433], [1.284, 4.65, 17.182], [3.546, 3.024, 22.894], [4.078, 10.061, 19.146], [6.852, 5.106, 17.435], [9.064, 5.191, 18.73], [5.618, 6.776, 23.007], [2.8, 1.156, 21.302], [1.753, 6.474, 21.462], [2.7, 2.982, 16.567], [0.851, 9.848, 19.465], [6.078, 4.303, 23.511], [9.177, 3.332, 16.29], [10.192, 1.406, 15.82], [8.415, 0.939, 15.158], [8.569, 6.893, 17.837], [6.907, 2.817, 22.592], [2.29, 10.403, 14.26], [4.79, 3.915, 14.462], [0.61, 0.01, 14.7], [7.259, 2.479, 13.209], [0.78, 8.79, 18.512], [1.306, 8.059, 11.14], [2.703, 7.667, 15.107], [2.435, 7.359, 13.802], [9.344, 0.449, 17.513], [7.053, 9.244, 14.979], [6.815, 1.73, 17.386], [2.758, 6.251, 17.828], [1.828, 6.205, 13.305], [3.862, 1.8, 17.816], [6.015, 1.985, 13.43], [2.712, 6.729, 16.071], [6.788, 8.089, 15.558], [0.973, 5.496, 14.057], [3.005, 9.007, 15.374], [5.338, 4.939, 13.729], [5.208, 2.622, 14.303]]}, "structure_after_r2SCAN": {"cell_angstrom": [10.5, 10.5, 29.0], "elements": "Si Si O O Si O Si O Si Si O O O O O O Si O O Si O O Si O O O O O Si O O O O Si O O Si Si O O Si O Si Si O O Si Si O O O O O O Si O O O O O O O Si O O Si O Si Si O O Si O O O O O O Hf O Hf O O O Hf O O O O O O O Hf O O Hf O O O Hf O Hf Hf Hf Hf O Hf O Hf Hf O Hf O O O O O Hf O O Hf Hf O O Hf Hf O O O O O O O O O Hf Hf O O O Hf O Hf Hf Ti B O O B O B O O O O Ti B O B O B O O O O", "tags": "010100001110000111011110010011111110011000011100010101100011100111101110222111122111211111221222111121221221211221212112212121111211122211211112111111111111111111111", "positions_angstrom": [[4.026, 0.804, 6.138], [8.577, 6.446, 11.56], [7.85, 9.579, 5.292], [8.087, 6.283, 10.004], [6.425, 9.243, 6.05], [7.815, 1.216, 8.506], [9.622, 6.257, 5.967], [5.628, 2.714, 8.785], [4.889, 7.888, 10.977], [2.666, 2.68, 10.579], [2.057, 5.793, 11.941], [0.784, 2.546, 5.447], [5.471, 4.987, 5.498], [0.204, 5.222, 5.267], [9.85, 6.064, 7.586], [5.988, 7.712, 9.791], [6.693, 1.797, 9.512], [2.062, 9.947, 9.587], [6.724, 6.075, 7.559], [6.676, 6.355, 9.185], [10.277, 4.246, 9.569], [3.622, 3.905, 10.164], [10.435, 3.983, 11.166], [9.876, 7.841, 5.62], [8.093, 5.905, 5.458], [4.568, 9.407, 11.434], [2.8, 4.302, 5.386], [1.184, 4.244, 7.46], [6.026, 6.101, 13.338], [5.845, 0.602, 10.169], [1.5, 6.187, 9.282], [2.102, 2.007, 9.226], [9.594, 2.823, 11.957], [4.776, 4.062, 9.057], [5.752, 5.147, 9.715], [3.598, 0.368, 7.672], [8.024, 10.09, 8.416], [2.099, 6.773, 10.659], [5.235, 7.101, 12.349], [4.524, 2.376, 5.982], [1.084, 0.961, 5.75], [5.212, 10.276, 5.666], [9.383, 9.387, 5.862], [8.914, 9.574, 11.267], [9.861, 5.439, 11.743], [3.617, 1.563, 11.298], [1.238, 4.073, 5.848], [2.177, 0.593, 8.46], [4.113, 4.438, 7.639], [5.579, 0.917, 12.816], [6.049, 7.687, 5.651], [3.576, 7.248, 10.311], [2.629, 0.649, 5.27], [8.203, 9.411, 9.837], [8.208, 2.001, 11.972], [6.734, 9.429, 7.652], [9.28, 9.691, 7.467], [1.032, 0.646, 7.338], [7.444, 2.598, 10.675], [1.426, 3.313, 11.404], [8.852, 8.053, 11.891], [10.432, 10.447, 5.169], [4.257, 4.004, 6.082], [8.255, 0.37, 12.01], [7.488, 5.898, 12.647], [1.381, 9.603, 11.018], [10.39, 10.177, 11.034], [0.467, 5.274, 8.48], [4.852, 0.498, 11.438], [6.19, 6.686, 14.859], [2.162, 10.154, 12.32], [6.55, 6.152, 5.965], [5.347, 9.505, 22.86], [7.813, 8.086, 21.518], [2.797, 9.629, 22.973], [6.623, 9.918, 19.235], [1.281, 2.578, 19.26], [1.67, 8.389, 17.616], [-0.163, 4.467, 15.377], [-0.18, 9.657, 23.016], [9.649, 1.082, 22.664], [6.879, 7.905, 16.868], [0.111, 7.841, 21.054], [5.135, 9.831, 17.042], [9.416, 4.42, 22.531], [0.839, 2.625, 15.149], [3.564, 3.824, 15.115], [6.699, 6.567, 19.282], [1.172, 0.914, 17.19], [0.116, 4.461, 20.905], [2.908, 6.286, 22.901], [7.837, 4.234, 21.347], [5.271, 1.042, 18.727], [0.412, 2.745, 22.81], [8.282, 6.112, 22.991], [6.568, 9.69, 21.29], [9.202, 2.503, 18.896], [9.848, 7.809, 18.172], [5.195, 4.89, 20.8], [0.158, 4.23, 18.894], [5.376, 1.03, 21.055], [5.361, 8.35, 18.648], [4.052, 7.968, 22.412], [1.742, 2.741, 21.284], [7.279, 10.214, 16.404], [2.565, 7.996, 20.998], [1.453, 9.692, 21.367], [5.962, 2.994, 19.035], [4.104, 0.782, 22.664], [-0.042, 0.935, 18.812], [9.162, 5.932, 16.004], [9.474, 7.761, 22.568], [0.222, 6.172, 22.872], [5.225, 8.143, 20.712], [2.642, 4.534, 21.057], [0.058, 0.921, 20.947], [5.629, 1.472, 23.672], [5.284, 4.922, 18.712], [1.372, 5.916, 19.125], [8.499, 2.692, 23.372], [6.778, 6.06, 21.474], [7.695, 3.178, 17.679], [7.888, 0.602, 21.942], [3.506, 4.365, 17.808], [4.171, 4.669, 22.566], [2.986, 10.068, 17.157], [2.94, 0.885, 15.285], [4.137, 6.743, 18.33], [1.073, 4.415, 16.994], [3.328, 2.746, 22.735], [3.828, 9.765, 19.004], [6.658, 4.859, 17.264], [8.85, 4.91, 18.578], [5.4, 6.498, 22.848], [2.582, 0.878, 21.143], [1.535, 6.196, 21.303], [2.535, 2.735, 16.38], [0.602, 9.564, 19.308], [5.86, 4.025, 23.352], [8.991, 3.03, 16.118], [10.008, 1.104, 15.674], [8.252, 0.601, 14.999], [8.34, 6.584, 17.646], [6.689, 2.539, 22.433], [2.185, 10.182, 14.15], [4.711, 3.748, 14.401], [0.5, -0.277, 14.581], [7.343, 2.488, 13.246], [0.522, 8.509, 18.348], [1.183, 8.016, 11.089], [2.586, 7.509, 15.04], [2.215, 7.296, 13.744], [9.169, 0.151, 17.358], [6.647, 9.04, 14.836], [6.667, 1.445, 17.242], [2.569, 5.978, 17.672], [1.71, 6.095, 13.232], [3.654, 1.561, 17.686], [6.114, 1.971, 13.512], [2.672, 6.518, 15.937], [6.537, 7.868, 15.424], [0.914, 5.31, 13.973], [2.919, 8.827, 15.338], [5.184, 4.74, 13.565], [5.371, 2.546, 14.495]]}, "run_times": ["melt and quench of 2 cells with the learned potential PET-MAD, 64 runs (165 atoms): 2,406 to 5,073 s each on 4 vCPUs (AMD EPYC, Intel Xeon).", "r²SCAN relaxation, 128 runs (165 atoms): 118 to 1,093 s each on 16 vCPUs (AMD EPYC, Intel Xeon).", "HSE06 single point, 4 runs (165 atoms): 463 to 652 s each on 16 vCPUs (AMD EPYC, Intel Xeon)."]}